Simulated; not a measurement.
{"formula": "C6H10O3N2·H2O", "space_group": "P1", "property": "electric field gradients and quadrupole couplings", "method": {"name": "r²SCAN+rVV10", "program": "dft", "known_error": "In our tests on 74 crystals, 83 quadrupole couplings of various elements lay typically 10% from the measured ones, and within 25% four times in five, though small ones can be far off."}, "notes": ["The gradients are for atoms at rest. Vzz is the tensor's principal value of largest size. A coupling is the size of eQVzz/h, for the isotope's tabulated quadrupole moment Q (Stone, IAEA, INDC(NDS)-0833, 2021). A site's number counts its element's sites in the structure's order.", "Our tests had no ²H, and no ¹⁴N in a molecule. Where water or a CH₃, NH₃ or NH₄ group turns, a measured coupling is an average, and can be far smaller.", "The remaining notes are on the crystal's structure and ground state.", "In a crystal of molecules, the gap in r²SCAN+rVV10 was typically 35 to 45% narrower than by G₀W₀ in our tests."], "caution": "Some of these results are doubtful; see the notes after them.", "structure": {"cell": {"a": 4.636, "b": 5.076, "c": 8.139, "alpha": 94.98, "beta": 91.7, "gamma": 100.89}, "sites": [["C", "1a", 0, 0, 0], ["C", "1a", 0.0434, 0.359, 0.8015], ["C", "1a", 0.5321, 0.0328, 0.6296], ["C", "1a", 0.6814, 0.2904, 0.5637], ["C", "1a", 0.7551, 0.2333, 0.3829], ["C", "1a", 0.838, 0.1554, 0.8899], ["H", "1a", 0.0797, 0.5789, 0.6062], ["H", "1a", 0.1376, 0.887, 0.9279], ["H", "1a", 0.1375, 0.1359, 0.0943], ["H", "1a", 0.2238, 0.6016, 0.2555], ["H", "1a", 0.3496, 0.562, 0.0822], ["H", "1a", 0.5298, 0.7942, 0.8128], ["H", "1a", 0.5234, 0.4267, 0.5664], ["H", "1a", 0.5582, 0.1206, 0.3139], ["H", "1a", 0.7093, 0.2751, 0.9674], ["H", "1a", 0.6949, 0.5498, 0.2748], ["H", "1a", 0.8415, 0.8604, 0.0628], ["H", "1a", 0.9245, 0.1092, 0.3787], ["O", "1a", 0.2881, 0.4707, 0.8672], ["O", "1a", 0.3232, 0.886, 0.5487], ["O", "1a", 0.4051, 0.6393, 0.1955], ["O", "1a", 0.8661, 0.478, 0.3159], ["N", "1a", 0.639, 0.9696, 0.7723], ["N", "1a", 0.9496, 0.4217, 0.6572]], "relaxed_in": "r²SCAN+rVV10", "starting_structure": "a measured one from the Crystallography Open Database"}, "values": {"sites": {"C1": {"Vzz_1e21_V_per_m2": 1.18, "asymmetry": 0.11}, "C2": {"Vzz_1e21_V_per_m2": 3.61, "asymmetry": 0.45}, "C3": {"Vzz_1e21_V_per_m2": 3.55, "asymmetry": 0.37}, "C4": {"Vzz_1e21_V_per_m2": 2.94, "asymmetry": 0.14}, "C5": {"Vzz_1e21_V_per_m2": 3.43, "asymmetry": 0.63}, "C6": {"Vzz_1e21_V_per_m2": 2.81, "asymmetry": 0.34}, "H1": {"Vzz_1e21_V_per_m2": 2.73, "asymmetry": 0.18, "isotope": "2H", "quadrupole_coupling_size_MHz": 0.189, "highest_NQR_line_MHz": 0.15}, "H2": {"Vzz_1e21_V_per_m2": 2.84, "asymmetry": 0.03, "isotope": "2H", "quadrupole_coupling_size_MHz": 0.197, "highest_NQR_line_MHz": 0.149}, "H3": {"Vzz_1e21_V_per_m2": 2.84, "asymmetry": 0.03, "isotope": "2H", "quadrupole_coupling_size_MHz": 0.196, "highest_NQR_line_MHz": 0.149}, "H4": {"Vzz_1e21_V_per_m2": 3.42, "asymmetry": 0.1, "isotope": "2H", "quadrupole_coupling_size_MHz": 0.236, "highest_NQR_line_MHz": 0.183}, "H5": {"Vzz_1e21_V_per_m2": 3.54, "asymmetry": 0.13, "isotope": "2H", "quadrupole_coupling_size_MHz": 0.244, "highest_NQR_line_MHz": 0.191}, "H6": {"Vzz_1e21_V_per_m2": 2.98, "asymmetry": 0.19, "isotope": "2H", "quadrupole_coupling_size_MHz": 0.206, "highest_NQR_line_MHz": 0.164}, "H7": {"Vzz_1e21_V_per_m2": 2.58, "asymmetry": 0.05, "isotope": "2H", "quadrupole_coupling_size_MHz": 0.179, "highest_NQR_line_MHz": 0.136}, "H8": {"Vzz_1e21_V_per_m2": 2.63, "asymmetry": 0.06, "isotope": "2H", "quadrupole_coupling_size_MHz": 0.182, "highest_NQR_line_MHz": 0.139}, "H9": {"Vzz_1e21_V_per_m2": 2.53, "asymmetry": 0.04, "isotope": "2H", "quadrupole_coupling_size_MHz": 0.175, "highest_NQR_line_MHz": 0.133}, "H10": {"Vzz_1e21_V_per_m2": 2.75, "asymmetry": 0.19, "isotope": "2H", "quadrupole_coupling_size_MHz": 0.19, "highest_NQR_line_MHz": 0.152}, "H11": {"Vzz_1e21_V_per_m2": 2.76, "asymmetry": 0.04, "isotope": "2H", "quadrupole_coupling_size_MHz": 0.191, "highest_NQR_line_MHz": 0.145}, "H12": {"Vzz_1e21_V_per_m2": 2.6, "asymmetry": 0.07, "isotope": "2H", "quadrupole_coupling_size_MHz": 0.18, "highest_NQR_line_MHz": 0.138}, "O1": {"Vzz_1e21_V_per_m2": -13.1, "asymmetry": 0.66, "isotope": "17O", "quadrupole_coupling_size_MHz": 8.11, "highest_NQR_line_MHz": 2.27}, "O2": {"Vzz_1e21_V_per_m2": -13.8, "asymmetry": 0.44, "isotope": "17O", "quadrupole_coupling_size_MHz": 8.56, "highest_NQR_line_MHz": 2.48}, "O3": {"Vzz_1e21_V_per_m2": -12.9, "asymmetry": 0.82, "isotope": "17O", "quadrupole_coupling_size_MHz": 7.99, "highest_NQR_line_MHz": 2.18}, "O4": {"Vzz_1e21_V_per_m2": 15.7, "asymmetry": 0.98, "isotope": "17O", "quadrupole_coupling_size_MHz": 9.75, "highest_NQR_line_MHz": 2.59}, "N1": {"Vzz_1e21_V_per_m2": -7.53, "asymmetry": 0.32, "Vzz_axis": "at 83° to the line to its nearest atom, an H", "isotope": "14N", "quadrupole_coupling_size_MHz": 3.72, "highest_NQR_line_MHz": 3.09}, "N2": {"Vzz_1e21_V_per_m2": -6.5, "asymmetry": 0.45, "Vzz_axis": "at 89° to the line to its nearest atom, an H", "isotope": "14N", "quadrupole_coupling_size_MHz": 3.21, "highest_NQR_line_MHz": 2.77}}}, "ground_state": {"method": "r²SCAN+rVV10", "program": "dft", "energy_above_hull_meV_per_atom": 129, "magnetic_order": "none"}, "notes_on_the_results": {"notes": ["By Löwdin's projections, N1's p orbital along the axis of Vzz holds 1.60 electrons, and the two across it 1.24 each on average; N2's p orbital along the axis of Vzz holds 1.57 electrons, and the two across it 1.25 each on average. These counts move charge from anions to cations, so they compare only between sites with like neighbours, and to about 0.03 electron. In our tests such counts followed large changes of a gradient, but not always those of about 10%.", "Where the asymmetry is near 1, Vzz's sign and axis say little.", "The remaining notes are on the crystal's structure and ground state.", "Its volume ends 8% smaller than in the measured structure from which it began. The calculation leaves out thermal and zero-point expansion.", "Another structure of this formula, a measured one (COD 2010804) in space group P2_1, made of separate C₆H₁₂O₄N₂ molecules, lies 6 meV per atom below the crystal."]}, "run_times": {"this_property": ["r²SCAN+rVV10 single point with electric field gradients (24 atoms, 216 k-points): 8 s on 16 vCPUs (AMD EPYC).", "r²SCAN+rVV10 single point (24 atoms, 216 k-points): 31 s on 16 vCPUs (Intel Xeon).", "Together these used 10 vCPU-minutes."]}}